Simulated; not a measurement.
{"formula": "C9H13Ga", "space_group": "P-1", "property": "band gap", "method": {"name": "HSE06, without phonons or spin–orbit coupling, but for the values that name the coupling", "program": "dft", "known_error": "In our tests on crystals of molecules or rare-gas atoms, HSE06's gap was 2 to 4.6 eV narrower than our G₀W₀'s and 3.8 narrower than one measured band gap, though 0.3 above one edge of absorption."}, "notes": ["Coordinates of k are in the reciprocal axes of the conventional cell."], "structure": {"cell": {"a": 6.798, "b": 6.938, "c": 10.316, "alpha": 72.48, "beta": 76.66, "gamma": 65.72}, "sites": [["Ga", "2i", 0.1025, 0.2658, 0.3594], ["C", "2i", 0.0409, 0.7578, 0.4498], ["C", "2i", 0.0519, 0.257, 0.6529], ["C", "2i", 0.049, 0.7557, 0.2123], ["C", "2i", 0.072, 0.6753, 0.7851], ["C", "2i", 0.2397, 0.7882, 0.4105], ["C", "2i", 0.247, 0.7855, 0.1747], ["C", "2i", 0.3401, 0.8032, 0.2757], ["C", "2i", 0.3568, 0.7972, 0.0304], ["C", "2i", 0.4074, 0.2357, 0.332], ["H", "2i", 0.0259, 0.2585, 0.8649], ["H", "2i", 0.019, 0.352, 0.1132], ["H", "2i", 0.1178, 0.8142, 0.7721], ["H", "2i", 0.207, 0.2791, 0.6276], ["H", "2i", 0.2224, 0.5337, 0.7796], ["H", "2i", 0.281, 0.7472, 0.9706], ["H", "2i", 0.32, 0.7971, 0.4872], ["H", "2i", 0.3478, 0.9629, 0.9788], ["H", "2i", 0.4206, 0.3607, 0.3697], ["H", "2i", 0.4729, 0.2568, 0.224], ["H", "2i", 0.4938, 0.8276, 0.2486], ["H", "2i", 0.5097, 0.0774, 0.3871], ["H", "2i", 0.4706, 0.3066, 0.9725]], "relaxed_in": "r²SCAN+rVV10", "starting_structure": "a measured one from the Crystallography Open Database"}, "values": {"band_gap_eV": 4.45, "gap_type": "direct", "valence_top_at": "zone-boundary point k = (0, 0, 0.5)", "conduction_bottom_at": "zone-boundary point k = (0, 0, 0.5)", "least_direct_gap_eV": 4.45, "band_gap_with_spin_orbit_eV": 4.45}, "ground_state": {"method": "r²SCAN+rVV10", "program": "dft", "energy_above_hull_meV_per_atom": 127, "band_gap_eV": 3.73, "magnetic_order": "none"}, "notes_on_the_results": {"notes": ["Spin–orbit coupling doesn't change the gap in r²SCAN on this structure, and so is taken not to change HSE06's.", "The remaining notes are on the crystal's structure and ground state.", "Its volume ends 6% smaller than in the measured structure from which it began. The calculation leaves out thermal and zero-point expansion."]}, "run_times": {"this_property": ["HSE06 single point with band energies (46 atoms, 18 k-points, bands at 7 k-points): 22 s on 16 vCPUs (Intel Xeon).", "r²SCAN single point, 2 runs (46 atoms): 5 s (24 k-points) and 9 s (108 k-points) on 16 vCPUs (AMD EPYC).", "r²SCAN single point with band energies, 2 runs (46 atoms, 24 k-points): 5 s (bands at 30 k-points) and 20 s (bands at 115 k-points) on 16 vCPUs.", "r²SCAN+SOC single point with band energies (46 atoms, 24 k-points, with a search for the band edges over many further k-points): 42 s on 16 vCPUs (Intel Xeon).", "Together these used 27 vCPU-minutes.", "Of these, the runs added for a study of the band edges with spin–orbit coupling (methods run: r²SCAN, r²SCAN+SOC) used 22 vCPU-minutes.", "A calculation may also rest on runs that weren't added for it."]}}